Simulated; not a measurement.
{"formula": "Nb3WIr4", "space_group": "Pmmm", "property": "vacancy", "of": {"defect": "Nb vacancy", "site": ["Nb", "1a", 0, 0, 0], "charge": 0}, "method": {"name": "r²SCAN supercell, relaxed in a fixed cell", "program": "dft", "known_error": "In 25 pure metals the vacancy's energy was 0.3 eV from the measured one on average and up to 1.1 eV off; no alloy or metallic compound was checked, and of magnetic compounds only two oxides, whose O vacancies were 0.3 and 0.9 eV too high."}, "notes": ["It is in a supercell of 64 atoms that repeats every 11.1 Å.", "In the compound the chemical potential of Nb is at most its element's, and wherever it is lower, the vacancy costs less by as much.", "An element's sites are numbered in the order in which the structure lists them.", "The values leave out spin–orbit coupling."], "structure": {"cell": {"a": 3.884, "b": 3.999, "c": 8.042}, "sites": [["Nb", "1a", 0, 0, 0], ["Nb", "2r", 0, 0.5, 0.2605], ["W", "1c", 0, 0, 0.5], ["Ir", "1f", 0.5, 0.5, 0], ["Ir", "1h", 0.5, 0.5, 0.5], ["Ir", "2s", 0.5, 0, 0.2542]], "relaxed_in": "r²SCAN", "starting_structure": "a calculated one from the Alexandria database"}, "values": {"formation_energy_with_its_atom_put_in_its_element_eV": 2.91, "the_same_with_no_atom_moved_eV": 3.47, "element_as": "bcc Nb (space group Im-3m)", "change_of_net_moment_muB": 0.0}, "ground_state": {"method": "r²SCAN", "program": "dft", "energy_above_hull_meV_per_atom": 23, "magnetic_order": "none"}, "notes_on_the_results": {"notes": ["Of the sites that DFT relaxed, the cheapest is Nb1. The energy with no atom moved is rough, since it adds the gain by relaxing as found on the relaxation's coarser k-points.", "Relaxing moves the nearest atoms: 8 Ir by 0.04 Å outwards; 4 Nb by 0.29 Å inwards.", "The final run's finer k-points raised the vacancy's energy by 0.16 eV, which is included. A learned potential (PET-OMat) gave DFT its first guesses, and found no other low minimum by pushing the atoms around this vacancy. Also relaxed: Nb2, 0.38 eV higher (its largest move is Nb's 0.34 Å and its shortest new contact is Nb–Nb at 3.45 Å). That comparison is only on the relaxation's coarser k-points."]}, "run_times": {"this_property": ["The learned potential PET-OMat, relaxations of a supercell with a vacancy (63 atoms, 2 defect positions): 25 s on 16 vCPUs (Intel Xeon).", "r²SCAN relaxation in a fixed cell, 4 runs (16 k-points): from 42 s (63 atoms, 6 steps) to 2.2 min (63 atoms, 8 steps) on 16 vCPUs (Intel Xeon), summing to 5.5 min.", "r²SCAN single point, 10 runs: from 15 s (63 atoms, 16 k-points) to 3.0 min (63 atoms, 16 k-points, spin-polarised) on 16 vCPUs (Intel Xeon), summing to 15 min.", "r²SCAN single point (8 atoms, 128 k-points): 10 s on 4 vCPUs (Intel Xeon).", "Together these used 5.5 vCPU-hours.", "Its runs, timed or not, include those on the perfect crystal, but not any shared ones behind its element's energy."]}}